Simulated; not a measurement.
{"material": "LaAuGe", "space_group": "P6_3mc (186)", "method": "Plane-wave PAW DFT in our DFT code, on a perfect, fully ordered crystal, which may really be disordered, or stable only at another pressure or temperature. The main method, r²SCAN, relaxed it at 0 K within its space group, and searched its primitive cell for a lower electronic or magnetic state. Its Fermi surface is in r²SCAN, PBEsol, LAK (the meta-GGA of Lebeda, Aschebrock and Kümmel), HSE06 and r²SCAN with spin–orbit coupling, all from that structure and any moments, with no further search. Spin–orbit coupling is left out unless it's named. The interpolated bands were cut into sheets at a row of energies, for a thermal mean at 295 K, and Chambers's formula was summed over the electrons' semiclassical orbits on them, without magnetic breakdown. Except in any section on phonons, the scattering isn't calculated. Every state is assumed to have either the same mean free path λ or the same relaxation time, whose size then cancels from the weak-field Hall coefficient. In r²SCAN with spin–orbit coupling the sheets are the program's coarser ones, since the run with the usual ones failed. The Hall tensors for assumed scattering in r²SCAN with spin–orbit coupling, at 295 K, and any bands' parts of them, come instead from further runs, in which our own code summed the weak-field limit of Chambers's formula over the sheets' triangles, with no orbits. Those sheets were cut at the usual accuracy, though in r²SCAN with spin–orbit coupling without the program's optional refinement.", "definitions": "The Hall tensor R is that of E = (R B) × J, and is negative for electrons. Its mean is a third of its trace. The Hall density is 1/|eR|, from that mean, and counts the carriers only for a single round pocket. ρλ is the resistivity times an equal path, and its mean is that of the mean conductivity. The Hall mobility is the size of the mean R over the mean resistivity, so in an anisotropic metal it mixes directions. It's left out where the anisotropy is extreme, or puts it above the mobility for every choice of axes. The ballistic conductance is per area of the named plane. x lies along a, y in the plane of a and b, and z at right angles to both.", "tests": "Our tests, as shares of a Hall tensor's largest component (or of 0.5e-10 m³/C, if that is more), for assumed scattering: in the main method, finer meshes and sheets moved about 4,000 metals' tensors at 0 K by a median 0.3%, about one in 100 by over 10%, and the worst by 56%. Our own sum over the triangles stands in for the orbits where the usual sheets failed, where ρλ differs over tenfold between directions, or where the tensors at 0 and 295 K lie very far apart. In PBEsol, VASP with BoltzTraP2 repeated 131 cells of up to 8 atoms within a median 2.5% for equal paths and 5% for equal times, though a tenth were over about 20% off, and the worst 73%. The finer settings moved the mean transverse magnetoresistance at 100 T nm by a median 0.3% of itself and up to 20%, where it's over 0.001%. HSE06's k-mesh is twice as coarse as the others', and neither it nor the phonons' meshes were tested.", "lab_check": "Our Hall coefficients missed their lab check, which was fixed beforehand for equal paths. In 15 nonmagnetic compounds at room temperature, two of them silicides and none an aluminide, the main method's differed from the measured ones by a median 59%, with one sign wrong, and 5 of 14 elements' signs were wrong too. For equal times the compounds' differed by 57%, with no sign wrong. With the phonons' own scattering they differed by 39%, with no sign wrong, in the 14 that gave a value. Most of the measurements are of films or were read off figures, and three doubtful ones were left out. Other studies of three of our worst misses, which we looked for only afterwards, differ from those used by up to tenfold and lie nearer to ours, so these figures may overstate our errors up to twofold.", "series": ["Crystals in P6_3mc with 2 Au, 2 Ge and 2 X in the primitive cell: Hall coefficients"], "doubts": ["Some of these results are doubtful; see the notes after them."], "with_the_phonons'_scattering": "Its phonons weren't calculated, so its stability is unchecked too.", "Hall_coefficient_at_295_K_for_assumed_scattering_1e-10_m3_C": {"r²SCAN": {"equal_mean_free_paths": {"field along a": -14.8, "field along c": -2.28, "mean": -10.6}, "equal_relaxation_times": {"field along a": 71.7, "field along c": 98.7, "mean": 80.7}}, "PBEsol": {"equal_mean_free_paths": {"field along a": -11.2, "field along c": -3.59, "mean": -8.63}, "equal_relaxation_times": {"field along a": 57.3, "field along c": 77.8, "mean": 64.1}}, "LAK": {"equal_mean_free_paths": {"field along a": -15.7, "field along c": -2.19, "mean": -11.2}, "equal_relaxation_times": {"field along a": 99.3, "field along c": 125.0, "mean": 108.0}}, "HSE06": {"equal_mean_free_paths": {"field along a": -11.3, "field along c": -8.89, "mean": -10.5}, "equal_relaxation_times": {"field along a": 98.1, "field along c": 114.0, "mean": 104.0}}, "r²SCAN with spin–orbit coupling": {"equal_mean_free_paths": {"field along a": -14.7, "field along c": -3.9, "mean": -11.1}, "equal_relaxation_times": {"field along a": 66.4, "field along c": 86.9, "mean": 73.2}}}, "its_mean_for_equal_paths": {"sign": "All 5 methods with a value have it negative, though they share that assumption.", "range_across_methods_1e-10_m3_C": 2.57, "as_percent_of_their_mean_size": 25.0, "equal_times_give_the_opposite_sign_in": ["r²SCAN", "PBEsol", "LAK", "HSE06", "r²SCAN with spin–orbit coupling"]}, "by_band_in_r²SCAN_for_equal_paths": {"about": "The bands near the Fermi level, upwards in energy, but for those with next to no part. Two that a screw axis sticks together on a face of the zone count as one.", "bands": [{"percent_of_the_conductivity": 47.2, "part_of_the_mean_Hall_coefficient_1e-10_m3_C": 32.2}, {"percent_of_the_conductivity": 52.8, "part_of_the_mean_Hall_coefficient_1e-10_m3_C": -42.8}]}, "magnetoresistance": {"about": "The rise of the resistivity in a field, in % and to no finer than 0.001, for equal paths. It depends only on the field times the path. A mean is over fields and currents along x, y and z. These values have no lab check.", "transverse_mean": {"r²SCAN": {"100 T nm": 1.2, "1000 T nm": 81.0}, "PBEsol": {"100 T nm": 1.3, "1000 T nm": 75.0}, "LAK": {"100 T nm": 1.4, "1000 T nm": 90.0}, "HSE06": {"100 T nm": 1.4, "1000 T nm": 88.0}, "r²SCAN with spin–orbit coupling": {"100 T nm": 1.2, "1000 T nm": 79.0}}, "longitudinal_mean": {"r²SCAN": {"100 T nm": 0.032, "1000 T nm": 0.68}, "PBEsol": {"100 T nm": 0.058, "1000 T nm": 1.4}, "LAK": {"100 T nm": 0.037, "1000 T nm": 0.79}, "HSE06": {"100 T nm": 0.033, "1000 T nm": 0.72}, "r²SCAN with spin–orbit coupling": {"100 T nm": 0.049, "1000 T nm": 0.82}}, "in_r²SCAN_at_100_T_nm": {"field along x": {"current along x": 0.039, "current along y": 0.64, "current along z": 1.1}, "field along y": {"current along x": 0.64, "current along y": 0.039, "current along z": 1.1}, "field along z": {"current along x": 2.0, "current along y": 2.0, "current along z": 0.017}}}, "Fermi_surface": {"r²SCAN": {"rho_lambda_1e-16_ohm_m2": {"along a": 63.1, "along c": 166.0, "mean": 79.5}, "mean_speed_1e5_m_s": 4.19, "ballistic_conductance_1e15_S_m2": {"(0001)": 0.0529, "(10-10)": 0.108, "(11-20)": 0.107, "(10-11)": 0.102}}, "PBEsol": {"rho_lambda_1e-16_ohm_m2": {"along a": 56.1, "along c": 130.0, "mean": 69.2}, "mean_speed_1e5_m_s": 3.57, "ballistic_conductance_1e15_S_m2": {"(0001)": 0.0648, "(10-10)": 0.122, "(11-20)": 0.121, "(10-11)": 0.117}}, "LAK": {"rho_lambda_1e-16_ohm_m2": {"along a": 73.7, "along c": 195.0, "mean": 93.0}, "mean_speed_1e5_m_s": 4.18, "ballistic_conductance_1e15_S_m2": {"(0001)": 0.0456, "(10-10)": 0.0921, "(11-20)": 0.0919, "(10-11)": 0.0872}}, "HSE06": {"rho_lambda_1e-16_ohm_m2": {"along a": 66.8, "along c": 173.0, "mean": 84.0}, "mean_speed_1e5_m_s": 4.98, "ballistic_conductance_1e15_S_m2": {"(0001)": 0.0503, "(10-10)": 0.102, "(11-20)": 0.101, "(10-11)": 0.0964}}, "r²SCAN with spin–orbit coupling": {"rho_lambda_1e-16_ohm_m2": {"along a": 62.5, "along c": 163.0, "mean": 78.7}, "mean_speed_1e5_m_s": 4.05, "ballistic_conductance_1e15_S_m2": {"(0001)": 0.0537, "(10-10)": 0.109, "(11-20)": 0.108, "(10-11)": 0.103}}}, "at_0_K": {"Hall_coefficient_1e-10_m3_C": {"r²SCAN": {"equal_mean_free_paths": {"field along a": -17.7, "field along c": -5.73, "mean": -13.7}, "equal_relaxation_times": {"field along a": 73.8, "field along c": 97.5, "mean": 81.7}}, "PBEsol": {"equal_mean_free_paths": {"field along a": -14.1, "field along c": -7.58, "mean": -11.9}, "equal_relaxation_times": {"field along a": 61.4, "field along c": 75.5, "mean": 66.1}}, "LAK": {"equal_mean_free_paths": {"field along a": -21.1, "field along c": -8.67, "mean": -16.9}, "equal_relaxation_times": {"field along a": 103.0, "field along c": 124.0, "mean": 110.0}}, "HSE06": {"equal_mean_free_paths": {"field along a": -15.6, "field along c": -13.8, "mean": -15.0}, "equal_relaxation_times": {"field along a": 102.0, "field along c": 113.0, "mean": 106.0}}, "r²SCAN with spin–orbit coupling": {"equal_mean_free_paths": {"field along a": -17.4, "field along c": -6.81, "mean": -13.8}, "equal_relaxation_times": {"field along a": 68.4, "field along c": 85.8, "mean": 74.2}}}, "largest_change_of_a_component_with_finer_meshes_and_sheets_in_r²SCAN": {"equal_mean_free_paths": {"1e-10_m3_C": 0.028, "percent_of_the_largest_component": 0.2}, "equal_relaxation_times": {"1e-10_m3_C": 0.15, "percent_of_the_largest_component": 0.2}}}, "copper_calculated_likewise": {"Hall_coefficient_at_295_K_1e-10_m3_C": {"with_the_phonons'_scattering": {"r²SCAN": -0.399, "PBEsol": -0.389, "RPBE": -0.477}, "equal_mean_free_paths": {"r²SCAN": -0.357, "PBEsol": -0.358, "LAK": -0.35, "HSE06": -0.375}, "equal_relaxation_times": {"r²SCAN": -0.452, "PBEsol": -0.453, "LAK": -0.444, "HSE06": -0.472}}, "transverse_magnetoresistance_at_100_T_nm_percent": {"r²SCAN": 0.027, "PBEsol": 0.027, "LAK": 0.027, "HSE06": 0.028}}, "structure_in_r²SCAN": {"conventional_cell": {"lengths_A": [4.4849, 4.4849, 8.2453], "angles_deg": [90.0, 90.0, 120.0]}, "primitive_vectors_A": [[4.4849, 0.0, 0.0], [-2.2425, 3.8841, 0.0], [0.0, 0.0, 8.2453]], "fractional_sites": [["La", 0.0, 0.0, 0.0004], ["La", 0.0, 0.0, 0.5004], ["Au", 0.3333, 0.6667, 0.2396], ["Au", 0.6667, 0.3333, 0.7396], ["Ge", 0.3333, 0.6667, 0.7708], ["Ge", 0.6667, 0.3333, 0.2708]]}, "notes_on_the_results": {"doubts": ["The mean Hall coefficient's sign depends on the scattering: r²SCAN's for equal paths is the opposite of that for equal times, and so may be wrong.", "In r²SCAN its bands' parts of the mean Hall coefficient for equal paths nearly cancel, so unequal scattering could change even its sign.", "In r²SCAN its ρλ differs 2.6-fold between directions, so a polycrystal's Hall coefficient can lie far from this mean."]}, "run_times": ["r²SCAN relaxation of the crystal, with a search for lower electronic states, in our DFT code (6 atoms): 152 s on 32 vCPUs (Intel Xeon).", "r²SCAN Fermi sheets at 295 K, with their orbits in a magnetic field, in our DFT code (6 atoms): 76 s on 16 vCPUs (AMD EPYC).", "r²SCAN Fermi sheets at 0 K, with their orbits in a magnetic field, in our DFT code, 2 runs (6 atoms): 24 to 39 s each on 16 vCPUs (AMD EPYC, Intel Xeon).", "PBEsol Fermi sheets at 295 K, with their orbits in a magnetic field, in our DFT code (6 atoms): 70 s on 16 vCPUs (AMD EPYC).", "PBEsol Fermi sheets at 0 K, with their orbits in a magnetic field, in our DFT code (6 atoms): 14 s on 16 vCPUs (AMD EPYC).", "LAK Fermi sheets at 295 K, with their orbits in a magnetic field, in our DFT code (6 atoms): 51 s on 16 vCPUs (Intel Xeon).", "LAK Fermi sheets at 0 K, with their orbits in a magnetic field, in our DFT code (6 atoms): 55 s on 16 vCPUs (Intel Xeon).", "HSE06 Fermi sheets at 295 K, with their orbits in a magnetic field, in our DFT code (6 atoms): 45 s on 16 vCPUs (AMD EPYC).", "HSE06 Fermi sheets at 0 K, with their orbits in a magnetic field, in our DFT code (6 atoms): 58 s on 16 vCPUs (AMD EPYC).", "r²SCAN with spin–orbit coupling Fermi sheets at 295 K, with their orbits in a magnetic field, in our DFT code, in which at least one calculation stopped for want of memory: 153 s on 16 vCPUs (Intel Xeon).", "r²SCAN with spin–orbit coupling Fermi sheets at 295 K, with their orbits in a magnetic field, in our DFT code (6 atoms): 98 s on 16 vCPUs (Intel Xeon).", "r²SCAN with spin–orbit coupling Fermi sheets at 0 K, with their orbits in a magnetic field, in our DFT code (6 atoms): 112 s on 16 vCPUs (Intel Xeon).", "r²SCAN with spin–orbit coupling Fermi sheets at 295 K, for the sum over their triangles, in our DFT code (6 atoms): 76 s on 16 vCPUs (Intel Xeon)."]}